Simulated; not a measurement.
{"property": "adsorption energy", "adsorbate": "iPrOH", "adsorbate_name": "isopropanol", "adsorbate_formula": "C3H8O", "surface": "bare Al(111)", "series": ["Adsorption of water and the alcohols, ROH, on bare Al(111), changing the group R", "Adsorption of iPrOH on the close-packed faces of bare metals, changing the metal"], "definition": "The energy of the slab with one adsorbate, less those of the relaxed clean slab and the free adsorbate, so that a negative one means binding. It has no zero-point, thermal or spin–orbit term.", "method": "Plane-wave PAW DFT, with a dipole correction and Gaussian smearing of 0.2 eV, extrapolated to none. r²SCAN+rVV10 relaxed the slabs at a cutoff of 570 eV with a shifted 2×2 mesh, and their energies are single points with a Γ-centred 3×3 mesh. rev-vdW-DF2 and vdW-DF2 each relaxed the lowest structure and its references again, with no search of its own (so a looser form may be lower in it) and with the slab scaled to its own lattice, at 510 eV (570 for vdW-DF2). The free adsorbate is in a box, at Γ with 0.01 eV of smearing, relaxed from a conformer that the learned potential OrbMol chose. The DFT code's cutoffs are the middle of a smooth edge, and its single points have its search for lower electronic states. The slab's runs have no spin.", "slab": "The slab was cut from the bulk crystal, with 4 atomic layers. The lowest 2 are held at the bulk's places. Its cell has 64 Al, and one adsorbate on one side, which is 0.91 per nm².", "search": "The learned potential PET-MAD with D3 and another learned potential proposed poses from 240 starts and 48 further moves. DFT took a few steps in 9 trials, and went on to relax 4. The search was for the whole molecule, and didn't look for its reactions, whose products may lie much lower. Starts were put in contact, so a barrier may lie between the gas and a structure here.", "known_errors": "Against 16 measured energies of NH₃ and small organic molecules on Cu, Ag, Au and Pt, r²SCAN+rVV10 failed our check. It missed them by 0.22 eV on average (31% of their mean), always binding too strongly, and changes between like cases by 0.22 eV (42%). The other methods' errors in the energies were 11% in rev-vdW-DF2, 34% in vdW-DF2 and 55% in RPBE (4 cases). Against the RPA on its own structures, on Cu, Ru, Mo and TiN, r²SCAN+rVV10 bound molecules more strongly by 0.42 eV on average (44%, in 38 cases), and atoms and radicals by 0.45 eV (12%, in 17). rev-vdW-DF2 did so by 21% and 13%. In 70 random cases, two searches that were at least as thorough as this one differed by over 0.05 eV in five (by up to 1.2 eV, or about 50%), and in a sixth only one of them found a minimum with the molecule whole. So a lower structure is missed in a few per cent or more. In 25 cases, 1.3 to 2 times the area moved the energy by 0.02 eV on average (1%), and 0.19 at most. On ten metallic faces two more held layers moved CO's and O's energies by 0.06 eV on average (2%), and by 0.13 at most.", "adsorption_energy_eV": {"r²SCAN+rVV10": -0.69, "rev-vdW-DF2": -0.64, "vdW-DF2": -0.47}, "agreement": "The 3 functionals agree on the sign. They span 0.22 eV, or 32% of r²SCAN+rVV10's value.", "log10_of_the_desorption_rate_per_s": {"about": "Only an estimate, which takes the binding energy for the barrier. Its prefactor of 1e16 per second is assumed, and could be off by two or three powers of ten. Each 0.1 eV of error in the energy is about another, and r²SCAN+rVV10 mostly binds too strongly, so the true rate is probably higher, and may lie outside the range. A reaction may come first.", "150 °C": {"r²SCAN+rVV10": 8, "range_over_the_functionals": [8, 10]}, "300 °C": {"r²SCAN+rVV10": 10, "range_over_the_functionals": [10, 12]}}, "in_r²SCAN+rVV10": {"geometry": {"about": "A bond here is a distance within 0.4 Å of the sum of two covalent radii, or 0.3 Å with H.", "binding": "Its O is bonded to 1 Al of the surface.", "bonds_to_the_surface": {"adsorbate O (which had bonds to 1 C and 1 H) to surface Al": {"ang": [2.0], "bond_index_ICOBI": [0.34]}}, "height_of_its_lowest_O_over_the_outermost_Al_ang": 2.21, "its_most_changed_bonds_free_and_adsorbed_ang": {"C–O": [[1.432, 1.471]]}, "angles_free_and_adsorbed_deg": {"at its bonded O": [[108.0], [111.4]]}, "largest_move_in_the_slab_but_for_H_ang": {"Al": 0.22}, "shortest_distance_to_its_periodic_images_ang": 7.03}, "parts_of_the_energy_eV": {"straining_the_slab": 0.08, "straining_the_adsorbate": 0.07, "joining_the_two_in_those_shapes": -0.84}, "rVV10's_term_within_the_whole_eV": -0.24, "bader_charges_e": {"warning": "Some basins in these runs were ill defined or lay off the nuclei, so these charges are less sure than usual.", "net_on_the_adsorbate's_atoms": -0.11, "at_its_closest_bonds_before_and_after": {"adsorbate O (which had bonds to 1 C and 1 H)": [-1.11, -1.28], "surface Al": [0.01, 0.57]}}, "dipole_of_the_free_adsorbate_debye": 1.6, "work_function_clean_and_covered_eV": [4.17, 3.12], "structure": {"about": "In Å, from the slab's nearest atom, with z along the outward normal.", "cell_ang": [[11.281, 0.0, 0.0], [-5.641, 9.77, 0.0], [0.0, 0.0, 28.0]], "adsorbate": ["C -0.17 1.31 3.98", "C -0.84 0.34 3.04", "C -1.37 -0.91 3.70", "O 0.12 -0.04 2.00", "H 0.66 0.84 4.52", "H 0.21 2.17 3.43", "H -0.89 1.67 4.73", "H -1.63 0.84 2.48", "H -0.57 -1.45 4.22", "H -2.13 -0.65 4.44", "H -1.83 -1.58 2.97", "H 0.78 -0.67 2.33"], "nearest_atoms_of_the_slab": ["Al 0.00 0.00 0.00", "Al -2.82 -0.02 -0.26", "Al -1.40 2.44 -0.25", "Al 1.43 -2.46 -0.22", "Al 2.84 -0.01 -0.23", "Al -1.41 -2.46 -0.27", "Al 1.42 2.45 -0.26", "Al -4.22 2.43 -0.21", "Al -4.22 -2.45 -0.22", "Al 0.01 4.88 -0.22"]}}, "as_the_other_functionals_relaxed_it": {"rev-vdW-DF2": {"lattice_longer_by_percent": 1.3, "bond_from_its_O_to_Al_ang": 2.04}, "vdW-DF2": {"lattice_longer_by_percent": 2.6, "bond_from_its_O_to_Al_ang": 2.1}}, "orbital_levels_from_the_vacuum_eV": {"about": "An empty level within 1.2 eV of the vacuum is left out.", "r²SCAN+rVV10": {"free_adsorbate": {"highest_filled": -6.49}}}, "runs_below": "They are those on the slab with its adsorbate, and any that ran out of memory. The references' had like inputs, and are left out with their warnings. The first steps were stopped after six on purpose, which the DFT code can call a failure.", "run_times": ["relaxations with a learned potential, and not DFT (76 atoms): 26 s on one shared H100.", "search for poses with the learned potential PET-MAD-S 1.6.0 and D3 (76 atoms): 986 s on 16 vCPUs (AMD EPYC).", "r²SCAN+rVV10 first steps from several poses in the DFT code, 3 runs (76 atoms): 82 to 355 s each on 8 vCPUs (AMD EPYC).", "r²SCAN+rVV10 relaxation, 4 runs (76 atoms): 60 to 394 s each on 8 vCPUs (AMD EPYC, Intel Xeon).", "r²SCAN+rVV10 single point, 2 runs (76 atoms): 133 to 212 s each on 8 vCPUs (AMD EPYC, Intel Xeon).", "rev-vdW-DF2 relaxation (76 atoms): 845 s on 8 vCPUs (Intel Xeon).", "rev-vdW-DF2 single point (76 atoms): 41 s on 8 vCPUs (AMD EPYC).", "vdW-DF2 relaxation (76 atoms): 289 s on 8 vCPUs (AMD EPYC).", "vdW-DF2 single point (76 atoms): 123 s on 8 vCPUs (Intel Xeon)."]}